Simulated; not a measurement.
{"film": "Rh", "face": "Rh(111)", "precursor": "Rh(C2H4)2(acac)", "co_reactants": ["Al(CH3)3"], "abbreviations": {"Hacac": "acetylacetone (enol), C5H8O2", "acac": "acetylacetonate, C5H7O2"}, "about": "A calculated cycle of thermal atomic layer deposition (ALD), in growth on one face of the film itself, so it says nothing of nucleation on another material. Its values are calculated, and use a measurement only where they say so. The precursor and the process may never have been tried, and volatility wasn't calculated. * marks an adsorbed species, (g) a gas and (s) a solid. Formulas show which atoms are joined, and no multiple bonds.", "caveat": "In rev-vdW-DF2's tests of this slab with Cl, CO and an adatom, a finer k-mesh than the energies' moved an energy of adsorption by up to 0.01 eV (0.6%), a wider cell (where the site was the same) by 0.04 eV (2.1%), and more held layers by 0.06 eV (3.0%), where the percentages are of those energies' mean size. The clean slab has no moment in rev-vdW-DF2, but r²SCAN+rVV10 has a magnetic state that is 3 meV an atom lower, which isn't used.", "series": ["Thermal ALD on Rh(111) with Al(CH3)3, in which the metal's precursor changes", "Thermal ALD on Rh(111) from Rh(C2H4)2(acac), in which the co-reactant changes", "Thermal ALD from Rh(C2H4)2(acac) and Al(CH3)3, in which the film or its face changes"], "conditions": "Rh(C2H4)2(acac) at 10 Pa for 2 s, then Al(CH3)3 at 100 Pa for 10 s, each followed by 5 s in vacuum. Single Al(CH3)3 units are in equilibrium with larger molecules, which are taken to land as such units with no barrier.", "method": {"slab": "The slab was cut from the crystal at rev-vdW-DF2's lattice (a = 3.811 Å), and is 6.6 Å thick, with its lowest 50% of atoms held.", "dft": "Plane-wave PAW DFT in our DFT code. Each adsorbed fragment and each step was calculated alone on a slab about 11 to 14 Å wide. Learned potentials proposed poses and paths, and rev-vdW-DF2 gave the structures and the adsorbates' harmonic vibrations. r²SCAN+rVV10, optB88-vdW and RPBE are single points on those. optB88-vdW is close kin to rev-vdW-DF2, so their agreement shows little. RPBE has no dispersion, and can leave a molecule unbound on those structures, which acts as a false barrier to its landing, so its kinetics means little for bulky precursors.", "network": "The steps were listed by rule: the loss of each ligand, the scissions of small fragments, chosen transfers of H and of ligands, and the ways to volatile products. A step outside that list may be faster. A metal complex or silane that any of our cycles doses is taken only in the pose in which it lands, even where a step makes it on the face. Some have a form that is lower by 0.2 to about 2 eV, so such a step can be far too slow. A larger ligand breaks down only by the one or two routes that a rough search with the learned potential PET-MAD found easiest, and takes H in one order. That choice matters: for one Ru precursor, adding other cycles' carbon fragments cut the growth 7 to 600 times, and the precursor's own deposition thousands of times. The co-reactant by itself runs on all this cycle's steps, which depend on the precursor's ligands, so its own deposit, and whether growth counts as self-limited, can differ greatly between cycles on one face.", "rates": "Harmonic transition-state theory, on the adsorbates' own modes less a saddle's lowest, with those under 50 cm⁻¹ raised to that, and ideal gases with their full entropy. There's no tunnelling, and equivalent paths count once. Diffusion and a molecule's landing in its adsorbed state are assumed to have no barrier. An atom joins or leaves a solid, with no barrier, as a bare adatom. On a flat face a lone one usually lies well above the solid, so the last ligand may leave more easily at a real step or island. A metal atom can also do so with one of the face's O, as at a kink, and in a further run with one halogen. Either can give etching, which may or may not be real. Where DFT's layers of a compound film's own elements, or of Al or Zn, gather into islands, atoms also pass straight between those and the solids, which can speed etching as well as growth, though a step's values are a lone adatom's. Other atoms first have to leave theirs.", "simulation": "Our own mean-field rate equations, with 15 sites a nm² and nothing fitted to measurements, ran from the clean face for up to 100 cycles. Residues can go on building up for thousands, so even a growth that isn't marked as still changing may later fall, or stop. By-products never return, one with a metal, Si or B but no C or H leaves no faster than its vapour pressure in that functional allows (where it isn't also a reactant, and the calculated solids and 100 Pa of O2 can make it up; RPBE's is often many powers of ten above the others', and can give false etching), and the face keeps its structure. In a cycle, residues stay on top and block the face, and a solid that their chemical potentials favour is only noted. The precursor was also run by itself, on the steps that all its cycles on this face share, and once more with its metal's carbides, nitrides, oxides and phosphides free to grow and one atomic layer of the film within reach. Any carbon of its own can also become graphite, with no barrier, in a third such run, and in no other. In those three its own O, and its N except on a nitride, are crowded as its other fragments are. No other solid has a surface of its own, so the model can miss the growth of an oxide that ends a real window. The cycles ended sooner only where they repeated exactly, or were very slow to integrate. Any others are marked as still changing if their deposit varied by over 5% plus 0.005 atoms a nm² in the last 30, unless they swing. A swing's mean can depend on the time steps. Bare foreign adatoms that are under 1e-20 a site name no solid, unless the face also holds islands of them, or bare carbon chains.", "crowding": "A fragment's binding weakens as in DFT's layers of it, or of one with the same two or more atoms other than H, and steeply beyond the densest, which a small cell can make too sharp for a large ligand. Any other, and NH3, is raised by the layer's spreading pressure times its van der Waals footprint, and if it's volatile by at most its binding. Any attraction in DFT's layers is left out, unless single atoms gather into islands. A gas with a calculated vapour pressure counts as volatile above 1e-4 Pa, a sharp switch that can itself start or stop the growth. Only this cycle's own layers lend their curves, so another cycle on this face may crowd the same fragment differently. A molecule that may lie on top of the layer takes almost no room, so one that evaporates slowly can pile up past a layer. A metal complex's saddle is raised as its reactants are, and any other by the mean of its two sides. There are no hydrogen bonds between unlike species, so NH3 and H2O are hindered too much. In 5678 of our rev-vdW-DF2 calculations of a fragment or a saddle in a layer of another, made after this rule was chosen, the mean rise was 0.52 eV, and 0.80 eV by this rule, whose mean error was 0.50 eV (77% of the rises' mean size). 40% of those layers were of O, CO, Cl or F, and 75% on pure metals. A full layer can jam, since a step's products need their whole size in it, which can give a false lack of growth. Growth can be very sensitive to those sizes: making one residue 7% smaller cut one cycle's a hundredfold, and giving fragments that differ only in H their own sizes, in place of one, moved some onsets by over 200 K, in several functionals alike. The model also assumes that H crowds only H, that bare metal atoms crowd only each other, that a co-reactant's own O, N, halogen, Si, B, Al or Zn species crowd only each other (but for O beside a halide or oxide precursor), and that all the rest crowd each other. In DFT's layers those groups do crowd each other. The assumption stands in for a real layer's defects and for reactions on top of it, so the groups' amounts can add up to more than a real face holds. One further run has a single group. Where a layer was calculated in two cells, and its lone fragment binds more strongly in the wider one than in the narrower, that gain is left out, as is any smaller repulsion."}, "checks_against_measurements": ["This model missed our pass mark against published processes (70% of each outcome right, and temperatures within 50 K, better than guessing their median and 75% in order). So did an earlier version, whose cases guided its changes. It ran at its own doses, on flat faces, and is fitted to no case, but wasn't built blind to any. Growth counted, self-limited or not, at any temperature that the paper tried, unless one foreign solid stayed favoured. The figures are rev-vdW-DF2's. Its new cases are too few for a pass. Of 6 processes that grew the metal, it grew it in 3, but all of those are just old cases with one more dose. In 6 that grew an oxide or a nitride, it grew no metal, but nothing else either. For 7 precursors, its temperatures of decomposition were a mean 219 K from the published ones (42% of the absolute temperature; +162 K with its sign), or 120 K (23%; +40 K) if their carbon can become graphite, against 85 K for guessing their median. Many of the published ones are only upper bounds, and one is disputed. On the old cases, which are no test of the changes, it grew the metal in 19 of the 24 that did (RPBE in 4, and rev-vdW-DF2 in 2 if every adsorbate crowds every other), and wrongly in 3 of the 11 that didn't. It was off by 78 K (16%; +58 K) in 18 lowest reported temperatures of growth, against 47 K for guessing, and by 267 K (50%; +255 K) in 8 of decomposition, or 126 K (24%; +37 K) with graphite, against 86 K. Temperatures outside 50 to 650 °C count as those ends, and without graphite 9 of the 15 precursors didn't decompose below 650 °C. Most of the processes that grew the metal burn the ligands of Ru, Rh or Ir, and none confirms the model's growth from a chloride, or of a silicide or an aluminide.", "Against the tabulated enthalpies of 26 whole reactions of 12 precursors (halides, carbonyls and RuO₄), for each molecule of precursor, the mean absolute error was 1.57 eV (47% of the mean size) in rev-vdW-DF2, 1.59 (47%) in r²SCAN+rVV10, 1.94 (57%) in optB88-vdW and 1.76 (52%) in RPBE. Every one was too far uphill in every method, so the methods' spread doesn't show this error. VASP repeated three of them in all but RPBE, and was a further 0.05 to 0.36 eV uphill (2% to 13% of the error). In rev-vdW-DF2, 93 differences between them of over 0.3 eV (5.1 on average) were 15% off, and 95% had the right sign. So rev-vdW-DF2 missed our pass mark (0.5 eV and 15%). For 3 that burn two precursors' ligands, the mean absolute error was 5.53 eV (8.9% of the mean size) in rev-vdW-DF2, 4.46 (7.1%) in r²SCAN+rVV10, 5.67 (9.1%) in optB88-vdW and 4.88 (7.8%) in RPBE. So rev-vdW-DF2 missed our pass mark (the same).", "Against 15 barriers of small molecules on Ru, Rh, Ir and NiAl, derived from measurements (three are those of functionals that match molecular beams, one of them RPBE), the mean absolute error was 0.41 eV (46% of the mean size) in rev-vdW-DF2, 0.50 (55%) in r²SCAN+rVV10, 0.35 (39%) in optB88-vdW and 0.16 (18%) in RPBE. On average rev-vdW-DF2 put the 7 from the gas 0.56 eV (77%) too low, the 5 splittings on the surface 0.29 eV (31%) too low and the 3 recombinations 0.28 eV (22%) too high. In rev-vdW-DF2, 29 differences between them of over 0.2 eV (0.87 on average) were 58% off, and 86% had the right sign. So rev-vdW-DF2 missed our pass mark (0.2 eV and 25%, with differences under 50% off and 85% right in sign). RPBE met it. Trends between faces are barely tested. No measured case had a halogen, a precursor or a large ligand, or was on Mo or a silicide.", "Against 9 binding energies of H, O and small molecules on Ru, Rh and Ir, derived from measurements, the mean absolute error was 0.33 eV (29% of the mean size) in rev-vdW-DF2, 0.49 (43%) in r²SCAN+rVV10, 0.33 (29%) in optB88-vdW and 0.29 (25%) in RPBE. In rev-vdW-DF2, all of them were too strong. RPBE's error is mostly that of NH₃ and two alkanes, which it binds too weakly or not at all. In rev-vdW-DF2, 7 differences between them of over 0.2 eV (0.61 on average) were 25% off, and 100% had the right sign. So rev-vdW-DF2 missed our pass mark (0.2 eV and 25%, with differences under 50% off and 85% right in sign). Trends between faces are barely tested. No measured case had a halogen, a precursor or a large ligand, or was on Mo or a compound."], "this_network": {"fragments": 60, "steps": {"with a saddle": 86, "with no saddle on their lowest proposed path": 1, "with an estimated top": 1}, "layers": 14}, "how_steps_are_given": "Each functional's list is the reaction energy and the barrier (electronic, in eV), and log10 of the rate constant per second at 200, 300 and 400 °C. All are for the bare face, and count from reactants that lie apart, so crowding changes them. A rate is the constant times each reactant's coverage, and a landing's is for one site at its dose's pressure. The bonds and the prefactor are rev-vdW-DF2's, and the prefactor goes with the electronic barrier at 300 °C. The lists of fastest steps rank only scissions, chosen transfers and desorption, and not additions or most other reverse steps, which may be faster.", "cycle": {"simulation": "rev-vdW-DF2's at 400 °C", "outcome": "the cycles deposit an excess of the co-reactant's metal, with solid C favoured; the co-reactant by itself, from the clean face, goes on depositing its own metal", "route": "A closed route for one unit of film, which doesn't run at any useful rate. It's pieced together from the commonest steps in any of that simulation's cycles, with a preference for taking up a co-reactant and for ordinary by-products. On balance this route takes up no Al(CH3)3.", "net": {"reaction": "Rh(C2H4)2(acac)(g) → Rh(s) + 2 C2H4(g) + 3/2 C2H2(g) + 2 CO(g) + 2 H2(g)", "electronic energy, and free energy at 200, 300 and 400 °C with each gas at 1 bar, in eV": {"rev-vdW-DF2": [6.88, 1.45, 0.49, -0.47], "r²SCAN+rVV10": [7.59, 2.17, 1.2, 0.24], "optB88-vdW": [6.7, 1.27, 0.31, -0.65], "RPBE": [5.82, 0.39, -0.57, -1.53]}, "agreement": "The functionals disagree on the sign at 300 °C, where they differ by up to 1.77 eV, or 275% of its mean size.", "by_other_methods": {"about": "Enthalpy at 298 K, partly from measurement. The gases and the solid's free atoms are in each method, in Gaussians, with rev-vdW-DF2's vibrations. The atoms condense by their elements' measured enthalpies of sublimation (CRC Handbook, 2000), and a compound forms from its elements in rev-vdW-DF2. It has no spin–orbit coupling, whose lowering of a heavy atom would put deposition further downhill. No rate or simulation uses it. Against the tabulated enthalpies of 12 reductions of gaseous halides and oxides by H₂, the mean absolute error was 0.46 eV (20% of the mean size) in ωB97M-V, 0.55 (23%) in ωB97M(2) and 0.35 (15%) in CCSD(T). So ωB97M-V missed our pass mark (0.5 eV and 15%). On the 26 reactions by which the slabs' methods were checked, the mean absolute error was 0.72 eV (21% of the mean size) in ωB97M-V, 0.85 (25%) in ωB97M(2) and 0.32 (9.4%) in CCSD(T). On the 3 that burn ligands, the mean absolute error was 1.68 eV (2.7% of the mean size) in ωB97M-V, 1.68 (2.7%) in ωB97M(2) and 0.32 (2.1%) in CCSD(T) (on the 1 that gave a value). No scored case had Rh or Ir.", "enthalpy_at_25_°C_eV": {"CCSD(T)": 4.93, "ωB97M-V": 4.9, "ωB97M(2)": 5.31}}}, "doses": [{"dose": "Rh(C2H4)2(acac)", "sum": "Rh(C2H4)2(acac)(g) → Rh(s) + 2 C2H4(g) + 3/2 C2H2(g) + 2 CO(g) + 2 H2(g)", "steps": [{"step": "Rh(C2H4)2(acac)(g) → Rh(C2H4)2(acac)*", "rev-vdW-DF2": [-2.46, 0.0, 3.7, 3.7, 3.6], "r²SCAN+rVV10": [-3.12, 0.0, 3.7, 3.7, 3.6], "optB88-vdW": [-2.48, 0.0, 3.7, 3.7, 3.6], "RPBE": [0.47, 0.47, -8.3, -7.4, -6.8]}, {"step": "Rh(C2H4)2(acac)* → Rh(CH3C(O)CHC(CH2)O)(C2H4)2* + H*", "rev-vdW-DF2": [-0.34, 0.45, 9.5, 10.1, 10.5], "r²SCAN+rVV10": [-0.42, 0.39, 10.1, 10.6, 10.9], "optB88-vdW": [-0.22, 0.54, 8.4, 9.2, 9.8], "RPBE": [-0.2, 0.55, 8.3, 9.1, 9.7], "bonds_at_the_saddle": "C–H 1.40 Å", "log10_prefactor": 14.0}, {"step": "Rh(CH3C(O)CHC(CH2)O)(C2H4)2* → Rh(C2H4)2* + CH3C(O)CHC(CH2)O*", "rev-vdW-DF2": [0.05, 0.43, 9.0, 9.8, 10.4], "r²SCAN+rVV10": [0.03, 0.37, 9.6, 10.3, 10.8], "optB88-vdW": [0.04, 0.36, 9.7, 10.4, 10.9], "RPBE": [-0.23, 0.31, 10.2, 10.8, 11.2], "bonds_at_the_saddle": "Rh–O 2.47 Å", "log10_prefactor": 13.6}, {"step": "CH3C(O)CHC(CH2)O* → CH2C(O)CHC(CH2)O* + H*", "rev-vdW-DF2": [-0.4, 0.26, 10.7, 10.9, 11.1], "r²SCAN+rVV10": [-0.52, 0.2, 11.3, 11.4, 11.6], "optB88-vdW": [-0.29, 0.39, 9.3, 9.8, 10.2], "RPBE": [-0.12, 0.52, 7.9, 8.7, 9.2], "bonds_at_the_saddle": "C–H 1.44 Å", "log10_prefactor": 13.2}, {"step": "CH2C(O)CHC(CH2)O* → CH2C(O)CHC(CH)O* + H*", "rev-vdW-DF2": [0.54, 1.13, 3.2, 5.1, 6.4], "r²SCAN+rVV10": [0.63, 1.24, 2.0, 4.1, 5.5], "optB88-vdW": [0.62, 1.2, 2.4, 4.4, 5.8], "RPBE": [0.38, 0.99, 4.7, 6.3, 7.4], "bonds_at_the_saddle": "C–H 1.58 Å", "log10_prefactor": 15.0}, {"step": "CH2C(O)CHC(CH)O* → CH2C(O)CHCO* + CH*", "rev-vdW-DF2": [-0.68, 0.52, 7.8, 8.7, 9.4], "r²SCAN+rVV10": [-0.86, 0.52, 7.8, 8.7, 9.4], "optB88-vdW": [-0.59, 0.6, 7.0, 8.1, 8.8], "RPBE": [-0.45, 0.65, 6.4, 7.6, 8.4], "bonds_at_the_saddle": "C–C 1.82 Å", "log10_prefactor": 13.3}, {"step": "Rh(C2H4)2* → Rh(C2H4)* + C2H4*", "rev-vdW-DF2": [-0.11, 0.09, 11.3, 11.4, 11.5], "r²SCAN+rVV10": [-0.08, 0.11, 11.2, 11.4, 11.5], "optB88-vdW": [-0.11, 0.11, 11.2, 11.3, 11.4], "RPBE": [-0.23, 0.16, 10.7, 10.9, 11.1], "bonds_at_the_saddle": "Rh–C 2.60 Å", "log10_prefactor": 12.3}, {"step": "CH2C(O)CHCO* → CH2C(CH)O* + CO*", "rev-vdW-DF2": [-0.26, 0.82, 5.4, 6.9, 7.9], "r²SCAN+rVV10": [-0.28, 0.91, 4.4, 6.1, 7.3], "optB88-vdW": [-0.23, 0.81, 5.5, 7.0, 8.0], "RPBE": [-0.44, 0.6, 7.7, 8.8, 9.6], "bonds_at_the_saddle": "C–C 1.83 Å", "log10_prefactor": 14.1}, {"step": "CH2C(CH)O* → CH2C(C)O* + H*", "rev-vdW-DF2": [-0.1, 0.45, 10.3, 10.9, 11.4], "r²SCAN+rVV10": [-0.17, 0.56, 9.1, 10.0, 10.6], "optB88-vdW": [-0.02, 0.47, 10.1, 10.8, 11.3], "RPBE": [-0.04, 0.23, 12.6, 12.9, 13.1], "bonds_at_the_saddle": "C–H 1.55 Å", "log10_prefactor": 14.9}, {"step": "CH2C(C)O* → CH2CO* + C*", "rev-vdW-DF2": [-0.29, 0.55, 8.4, 9.3, 10.0], "r²SCAN+rVV10": [-0.39, 0.65, 7.3, 8.5, 9.3], "optB88-vdW": [-0.27, 0.54, 8.5, 9.4, 10.1], "RPBE": [-0.27, 0.39, 10.1, 10.8, 11.2], "bonds_at_the_saddle": "C–C 1.99 Å", "log10_prefactor": 14.2}, {"step": "Rh(C2H4)* → Rh* + C2H4*", "rev-vdW-DF2": [0.35, 0.52, 6.8, 7.7, 8.4], "r²SCAN+rVV10": [0.32, 0.46, 7.4, 8.2, 8.8], "optB88-vdW": [0.35, 0.52, 6.7, 7.7, 8.3], "RPBE": [0.61, 0.83, 3.4, 4.9, 6.0], "bonds_at_the_saddle": "Rh–C 2.78 Å", "log10_prefactor": 12.3}, {"step": "CH2CO* → CHCO* + H*", "rev-vdW-DF2": [-0.17, 0.5, 9.6, 10.3, 10.8], "r²SCAN+rVV10": [-0.14, 0.56, 8.9, 9.7, 10.3], "optB88-vdW": [-0.12, 0.55, 9.0, 9.8, 10.4], "RPBE": [-0.26, 0.4, 10.6, 11.2, 11.6], "bonds_at_the_saddle": "C–H 1.54 Å", "log10_prefactor": 14.7}, {"step": "CHCO* → CO* + CH*", "rev-vdW-DF2": [-1.19, 0.24, 11.0, 11.4, 11.7], "r²SCAN+rVV10": [-1.33, 0.2, 11.4, 11.8, 12.0], "optB88-vdW": [-1.13, 0.32, 10.1, 10.7, 11.0], "RPBE": [-1.11, 0.31, 10.2, 10.8, 11.1], "bonds_at_the_saddle": "C–C 1.59 Å", "log10_prefactor": 13.5}, {"step": "C2H4* → C2H4(g)", "times": "2", "rev-vdW-DF2": [1.26, 1.26, 3.3, 5.4, 6.9], "r²SCAN+rVV10": [1.49, 1.49, 0.7, 3.3, 5.1], "optB88-vdW": [1.23, 1.23, 3.6, 5.7, 7.2], "RPBE": [0.51, 0.51, 11.2, 12.0, 12.5], "log10_prefactor": 16.5}, {"step": "CO* → CO(g)", "times": "2", "rev-vdW-DF2": [2.1, 2.1, -5.7, -1.9, 0.7], "r²SCAN+rVV10": [2.3, 2.3, -7.8, -3.7, -0.8], "optB88-vdW": [2.0, 2.0, -4.6, -1.0, 1.5], "RPBE": [1.58, 1.58, -0.2, 2.7, 4.6], "log10_prefactor": 16.6}, {"step": "C* + H* → CH*", "rev-vdW-DF2": [-0.28, 0.74, 5.5, 6.9, 7.8], "r²SCAN+rVV10": [-0.17, 0.82, 4.7, 6.2, 7.3], "optB88-vdW": [-0.35, 0.74, 5.5, 6.9, 7.9], "RPBE": [-0.37, 0.73, 5.6, 7.0, 8.0], "bonds_at_the_saddle": "C–H 1.61 Å", "log10_prefactor": 13.4}, {"step": "2 CH* → C2H2*", "times": "3/2", "rev-vdW-DF2": [0.46, 1.14, 0.6, 2.8, 4.3], "r²SCAN+rVV10": [0.57, 1.21, -0.1, 2.1, 3.7], "optB88-vdW": [0.4, 1.13, 0.7, 2.9, 4.4], "RPBE": [0.4, 1.13, 0.8, 2.9, 4.4], "bonds_at_the_saddle": "C–C 2.31 Å", "log10_prefactor": 12.8}, {"step": "C2H2* → C2H2(g)", "times": "3/2", "rev-vdW-DF2": [2.86, 2.86, -13.0, -7.8, -4.2], "r²SCAN+rVV10": [3.15, 3.15, -16.1, -10.4, -6.4], "optB88-vdW": [2.71, 2.71, -11.5, -6.6, -3.1], "RPBE": [2.1, 2.1, -5.0, -1.2, 1.5], "log10_prefactor": 17.3}, {"step": "2 H* → H2*", "times": "2", "rev-vdW-DF2": [0.57, 0.59, 7.6, 8.9, 9.8], "r²SCAN+rVV10": [0.62, 0.63, 7.1, 8.5, 9.4], "optB88-vdW": [0.53, 0.57, 8.1, 9.3, 10.1], "RPBE": [0.53, 0.55, 8.1, 9.3, 10.1], "bonds_at_the_saddle": "H–H 1.17 Å", "log10_prefactor": 14.1}, {"step": "H2* → H2(g)", "times": "2", "rev-vdW-DF2": [0.47, 0.47, 9.4, 10.2, 10.7], "r²SCAN+rVV10": [0.65, 0.65, 7.4, 8.6, 9.3], "optB88-vdW": [0.39, 0.39, 10.3, 10.9, 11.3], "RPBE": [0.22, 0.22, 12.0, 12.3, 12.6], "log10_prefactor": 14.3}, {"step": "Rh* → Rh(s)", "reaction_energy_eV": {"rev-vdW-DF2": -1.55, "r²SCAN+rVV10": -1.62, "optB88-vdW": -1.47, "RPBE": -1.36}}]}]}, "competing_reactions": {"fastest_steps_of_each_reactant_and_ligand": {"Rh(C2H4)2(acac)*": [{"step": "Rh(C2H4)2(acac)* → Rh(CH3C(O)CHC(CH2)O)(C2H4)2* + H*", "values": "as above"}, {"step": "Rh(C2H4)2(acac)* → Rh(C2H4)(acac)* + C2H4*", "note": "Its top is the highest of several saddles.", "rev-vdW-DF2": [-0.13, 0.38, 9.3, 10.0, 10.4], "r²SCAN+rVV10": [-0.14, 0.44, 8.7, 9.4, 10.0], "optB88-vdW": [-0.09, 0.43, 8.8, 9.6, 10.1], "RPBE": [-0.2, 0.51, 8.0, 8.9, 9.5], "bonds_at_the_saddle": "Rh–C 2.12 Å", "log10_prefactor": 13.3}, {"step": "Rh(C2H4)2(acac)* → Rh(C2H4)2* + acac*", "rev-vdW-DF2": [0.0, 0.45, 9.1, 9.9, 10.5], "r²SCAN+rVV10": [0.02, 0.56, 7.9, 8.9, 9.7], "optB88-vdW": [0.07, 0.45, 9.0, 9.9, 10.5], "RPBE": [-0.17, 0.38, 9.8, 10.5, 11.0], "bonds_at_the_saddle": "Rh–O 2.90 Å", "log10_prefactor": 13.9}, {"step": "Rh(C2H4)2(acac)* → Rh(C2H4)2(acac)(g)", "rev-vdW-DF2": [2.46, 2.46, -6.2, -1.6, 1.6], "r²SCAN+rVV10": [3.12, 3.12, -13.2, -7.4, -3.3], "optB88-vdW": [2.48, 2.48, -6.4, -1.8, 1.4], "RPBE": [-0.47, 0.0, 13.0, 13.1, 13.1], "log10_prefactor": 20.0}], "Al(CH3)3*": [{"step": "Al(CH3)3* → Al(CH3)2* + CH3*", "rev-vdW-DF2": [-0.24, 0.0, 12.2, 12.2, 12.2], "r²SCAN+rVV10": [-0.24, 0.01, 12.2, 12.2, 12.2], "optB88-vdW": [-0.15, 0.01, 12.2, 12.2, 12.2], "RPBE": [-0.15, 0.02, 12.1, 12.1, 12.1], "bonds_at_the_saddle": "Al–C 2.46 Å", "log10_prefactor": 12.3}, {"step": "Al(CH3)3* → Al(CH3)3(g)", "rev-vdW-DF2": [2.23, 2.23, -5.2, -1.2, 1.6], "r²SCAN+rVV10": [2.65, 2.65, -9.7, -4.9, -1.6], "optB88-vdW": [2.16, 2.16, -4.5, -0.6, 2.1], "RPBE": [0.86, 0.86, 9.3, 10.8, 11.8], "log10_prefactor": 18.4}], "C2H4*": [{"step": "C2H4* → CH2CH* + H*", "rev-vdW-DF2": [-0.07, 0.45, 9.0, 9.5, 9.9], "r²SCAN+rVV10": [-0.17, 0.44, 9.0, 9.6, 10.0], "optB88-vdW": [0.08, 0.56, 7.8, 8.6, 9.1], "RPBE": [0.13, 0.62, 7.2, 8.1, 8.7], "bonds_at_the_saddle": "C–H 1.61 Å", "log10_prefactor": 13.5}, {"step": "C2H4* → C2H4(g)", "values": "as above"}, {"step": "C2H4* → 2 CH2*", "rev-vdW-DF2": [0.23, 1.23, 0.4, 2.6, 4.1], "r²SCAN+rVV10": [0.11, 1.25, 0.2, 2.4, 3.9], "optB88-vdW": [0.42, 1.32, -0.6, 1.7, 3.4], "RPBE": [0.47, 1.39, -1.3, 1.1, 2.8], "bonds_at_the_saddle": "C–C 1.97 Å", "log10_prefactor": 13.4}], "acac*": [{"step": "acac* → CH3C(O)CHC(CH2)O* + H*", "rev-vdW-DF2": [-0.29, 0.39, 10.5, 11.1, 11.4], "r²SCAN+rVV10": [-0.41, 0.32, 11.2, 11.6, 11.9], "optB88-vdW": [-0.25, 0.46, 9.8, 10.4, 10.9], "RPBE": [-0.26, 0.43, 10.1, 10.7, 11.2], "bonds_at_the_saddle": "C–H 1.42 Å", "log10_prefactor": 14.5}], "CH3*": [{"step": "CH3* → CH2* + H*", "rev-vdW-DF2": [-0.18, 0.41, 9.6, 10.2, 10.6], "r²SCAN+rVV10": [-0.23, 0.41, 9.6, 10.2, 10.6], "optB88-vdW": [-0.12, 0.46, 9.1, 9.7, 10.2], "RPBE": [-0.14, 0.44, 9.2, 9.9, 10.4], "bonds_at_the_saddle": "C–H 1.58 Å", "log10_prefactor": 13.8}, {"step": "CH3* → CH3(g)", "rev-vdW-DF2": [2.13, 2.13, -5.7, -1.8, 0.8], "r²SCAN+rVV10": [2.13, 2.13, -5.7, -1.8, 0.8], "optB88-vdW": [1.99, 1.99, -4.2, -0.6, 1.9], "RPBE": [1.41, 1.41, 2.0, 4.5, 6.2], "log10_prefactor": 16.9}]}, "the_precursor_alone": {"about": "One dose and purge of the precursor on the clean face at 400 °C, in rev-vdW-DF2's simulation.", "gases_given_off_less_taken_up_per_nm2": {"H2(g)": 11, "CO(g)": 4.7, "C2H4(g)": 3.1, "Rh(C2H4)2(acac)(g)": -2.4, "C2H2(g)": 0.052, "CH2CO(g)": 0.022}, "left_on_each_nm2": {"C2*": 4.1, "C*": 1.8, "CHC*": 0.056}, "one_of_its_routes": "Rh(C2H4)2(acac)(g) → Rh(s) + 2 C2H4(g) + 2 CO(g) + 7/2 H2(g) + 3/2 C2*", "steps": [{"step": "Rh(C2H4)2(acac)(g) → Rh(C2H4)2(acac)*", "values": "as above"}, {"step": "Rh(C2H4)2(acac)* → Rh(C2H4)2* + acac*", "values": "as above"}, {"step": "acac* → CH3C(O)CHC(CH2)O* + H*", "values": "as above"}, {"step": "CH3C(O)CHC(CH2)O* → CH2C(O)CHC(CH2)O* + H*", "values": "as above"}, {"step": "CH2C(O)CHC(CH2)O* → CH2C(O)CHC(CH)O* + H*", "values": "as above"}, {"step": "CH2C(O)CHC(CH)O* → CH2C(O)CHCO* + CH*", "values": "as above"}, {"step": "Rh(C2H4)2* → Rh(C2H4)* + C2H4*", "values": "as above"}, {"step": "CH2C(O)CHCO* → CH2C(CH)O* + CO*", "values": "as above"}, {"step": "CH2C(CH)O* → CH2C(C)O* + H*", "values": "as above"}, {"step": "CH2C(C)O* → CH2CO* + C*", "values": "as above"}, {"step": "Rh(C2H4)* → Rh* + C2H4*", "values": "as above"}, {"step": "CH2CO* → CHCO* + H*", "values": "as above"}, {"step": "CHCO* → CO* + CH*", "values": "as above"}, {"step": "C2H4* → C2H4(g)", "times": "2", "values": "as above"}, {"step": "CO* → CO(g)", "times": "2", "values": "as above"}, {"step": "CH* → C* + H*", "times": "1/2", "rev-vdW-DF2": [0.28, 1.03, 3.5, 5.2, 6.4], "r²SCAN+rVV10": [0.17, 0.98, 3.9, 5.6, 6.8], "optB88-vdW": [0.35, 1.09, 2.8, 4.6, 5.9], "RPBE": [0.37, 1.1, 2.7, 4.5, 5.9], "bonds_at_the_saddle": "C–H 1.61 Å", "log10_prefactor": 14.2}, {"step": "CH* + C* → CHC*", "times": "3/2", "rev-vdW-DF2": [0.45, 1.33, -1.1, 1.3, 3.1], "r²SCAN+rVV10": [0.57, 1.42, -2.1, 0.5, 2.4], "optB88-vdW": [0.45, 1.31, -1.0, 1.5, 3.2], "RPBE": [0.42, 1.3, -0.8, 1.6, 3.3], "bonds_at_the_saddle": "C–C 2.29 Å", "log10_prefactor": 13.0}, {"step": "CHC* → C2* + H*", "times": "3/2", "rev-vdW-DF2": [0.56, 1.32, 0.6, 2.9, 4.5], "r²SCAN+rVV10": [0.49, 1.31, 0.7, 2.9, 4.5], "optB88-vdW": [0.6, 1.36, 0.2, 2.6, 4.2], "RPBE": [0.59, 1.35, 0.3, 2.6, 4.2], "bonds_at_the_saddle": "C–H 1.63 Å", "log10_prefactor": 14.5}, {"step": "2 H* → H2*, with no saddle by assumption", "times": "7/2", "note": "Many starts of H2* fell apart as they relaxed on the learned potential PET-MAD, so the simulation lets it split and rejoin with no saddle, beside any path that has one. DFT didn't test that.", "reaction_energy_eV": {"rev-vdW-DF2": 0.57, "r²SCAN+rVV10": 0.62, "optB88-vdW": 0.53, "RPBE": 0.53}}, {"step": "H2* → H2(g)", "times": "7/2", "values": "as above"}, {"step": "Rh* → Rh(s)", "values": "as above"}]}, "by_thermodynamics": {"about": "Each reactant's most favourable overall reaction by itself or with the film, whatever its rate, among the calculated solids and this network's gases, by rev-vdW-DF2's free energy at 300 °C.", "Rh(C2H4)2(acac)": {"reaction": "Rh(C2H4)2(acac)(g) → Rh(s) + 17/4 C(s) + CO2(g) + 15/4 CH4(g)", "electronic energy, and free energy at 200, 300 and 400 °C with each gas at 1 bar, in eV": {"rev-vdW-DF2": [-3.92, -6.36, -6.82, -7.26], "r²SCAN+rVV10": [-3.89, -6.33, -6.79, -7.23], "optB88-vdW": [-3.87, -6.32, -6.78, -7.22], "RPBE": [-3.81, -6.25, -6.71, -7.15]}, "agreement": "The functionals agree on the sign at 300 °C, where they differ by up to 0.11 eV, or 2% of its mean size."}, "Al(CH3)3": {"reaction": "Rh(s) + Al(CH3)3(g) → RhAl(s) + 3/4 C(s) + 9/4 CH4(g)", "electronic energy, and free energy at 200, 300 and 400 °C with each gas at 1 bar, in eV": {"rev-vdW-DF2": [-3.41, -3.72, -3.79, -3.85], "r²SCAN+rVV10": [-3.62, -3.93, -4.0, -4.06], "optB88-vdW": [-3.25, -3.56, -3.63, -3.69], "RPBE": [-3.27, -3.58, -3.65, -3.71]}, "agreement": "The functionals agree on the sign at 300 °C, where they differ by up to 0.37 eV, or 10% of its mean size."}}, "decomposition_in_the_gas": {"method": "Single points in Gaussian bases in our DFT code, on PBE0-D3(BJ) structures, for the single steps that a search with the learned potential OrbMol-v2 found likeliest. Saddles have transition-state theory's rates, and bonds that break without one a ceiling, from rejoining at every collision. The rates are for 10 Pa of the vapour in 100 Pa of N2, and are forward ones alone, so less is lost where the products rejoin. Surfaces, chains and routes of several steps aren't counted, and can be far faster. Against 5 measured rates of silanes' and aluminium alkyls' eliminations at high pressure, the rates were off by a mean factor of 18.1 in ωB97M-V, 19.8 in PBE0-D3(BJ) and 86.0 in r²SCAN-D4. As free-energy barriers, in ωB97M-V, 8 differences between them of over 0.2 eV (0.68 on average) were 29% off, and 100% had the right sign. So ωB97M-V missed our pass mark (tenfold, with differences under 50% off and 85% right in sign). No transition metal's rate was checked, nor the slowing at low pressure. These rates aren't in the simulation.", "Rh(C2H4)2(acac)": {"fastest_at_400_°C": "Rh(C2H4)2(acac) → Rh(C2H4)(acac) + C2H4", "log10 of a ceiling on the calculated channels' forward rate per second at 200, 300 and 400 °C": {"ωB97M-V": [1.4, 4.4, 6.1], "PBE0-D3(BJ)": [0.0, 3.3, 5.5], "r²SCAN-D4": [-1.6, 2.0, 4.5], "ωB97M(2)": [-1.4, 2.2, 4.6], "CCSD(T)": [-1.0, 2.5, 4.9]}}, "Al(CH3)3": {"fastest_at_400_°C": "Al(CH3)3 → Al(CH3)2 + CH3", "log10 of a ceiling on the calculated channels' forward rate per second at 200, 300 and 400 °C": {"ωB97M-V": [-21.6, -14.8, -9.9], "PBE0-D3(BJ)": [-18.9, -12.6, -8.1], "r²SCAN-D4": [-17.6, -11.4, -7.1], "ωB97M(2)": [-21.1, -14.3, -9.6], "CCSD(T)": [-20.3, -13.7, -9.0]}}}}, "simulated_growth": {"about": "Simulated every 25 °C. Growth is the metal's atoms a nm² in the last cycle, and counts from 0.15. It's unlimited, as in chemical vapour deposition, if it's over 30 or if a dose of the precursor by itself still deposits over a quarter as much after 200 to 1,900 s of it, on the shared steps, which lack any traps or routes that this cycle's add. That deposit may then still be changing, by tenfold or more. What one reactant deposits otherwise is named at about that share, and etching is a net loss of the metal. Such rates assume an endless supply of gas. Self-limited growth needn't be saturated, since the cycle may clear the residues that stop a reactant by itself. A window is where growth is self-limited, the metal's share of the deposit is within 9 at.% of the film's, the precursor doesn't go on depositing with its residues, and no foreign solid is named. One is named only if it's favoured at the end of every dose (in unlimited growth, of the precursor's), among the elements and the incomplete set of compounds, nearly all binary, that were calculated. The face also has to hold over one atom a nm² of each of its foreign elements, even if only in whole ligands, so a solid may be favoured within a window too. Of several, the one that gains most for each of its atoms is named, though another may be more stable. All four functionals put every checked deposition from a halide, a carbonyl or RuO4 too far uphill, by about half of its enthalpy's mean size, so a lack of growth, or etching, may be false even where they agree.", "doubt": "The precursor's carbon has no sink in the model's main runs, so any that stays shuts the face, and limits the growth by assumption. A lack of deposition by the precursor alone, or a window's upper end, is therefore no sign that it's stable. In the other limit, if its carbon can also become graphite with no barrier, which may be too easy, the precursor alone first goes on depositing at 150 °C in rev-vdW-DF2. Only bare C atoms and chains become graphite, so any other fragments can jam the face, and delay that by over 100 K. Near or below the simulated amounts of CHC*, DFT's layers rebuild the face or react, so their saturation is unsure, and a real face may go on reacting.", "rev-vdW-DF2": {"outcomes": {"50 to 250 °C": "no growth of Rh, with solid C favoured", "275 to 300 °C": "no growth of Rh, with solid C favoured; the co-reactant by itself, from the clean face, goes on depositing its own metal", "325 to 650 °C": "the cycles deposit an excess of the co-reactant's metal, with solid C favoured; the co-reactant by itself, from the clean face, goes on depositing its own metal"}, "°C": [100, 150, 200, 250, 300, 350, 400], "Rh in a cycle": [0, 0, 0, 0, 0, 0.0097, 0.011], "Al in a cycle": [0, 0, 0, 0.08, 0.75, 5.5, 32], "Rh from the precursor alone, with no sink for its carbon": [0, 0, 0, 0, 0, 0, 0], "Rh from the precursor alone, if its residues can form solids, and its carbon graphite, with no barrier": [0.028, 0.38, 3.2, 44, 410, 2700, 13000], "atoms from Al(CH3)3 alone, in one dose after a long exposure of the clean face": [0, 0, 0, 0.064, 0.73, 5.5, 32], "C left in broken ligands by its first dose": [14, 13, 10, 9.7, 10, 10, 10], "at_300_°C_where_the_cycles_give_no_growth": {"left_on_each_nm2": {"Al*": 16, "Al(CH3)*": 8.5, "C2*": 3.0, "CHC*": 2.3}, "most_limiting_step": "C2H2* → C2H2(g), in the dose and purge of Al(CH3)3. Its barrier on the bare face is 2.86 eV. Made ten times faster both ways, it raises the growth a few cycles later from 0.0028 to 0.054, the most of 23 tried that pile up no residue. Over the last 20 of 200 more cycles the mean growth is 0.054 with that haste, and 0.0028 without."}}, "r²SCAN+rVV10": {"outcomes": {"50 to 275 °C": "no growth of Rh, with solid C favoured", "300 °C": "no growth of Rh, with solid C favoured; the co-reactant by itself, from the clean face, goes on depositing its own metal", "325 to 500 °C": "the cycles deposit an excess of the co-reactant's metal, with solid C favoured; the co-reactant by itself, from the clean face, goes on depositing its own metal", "525 to 650 °C": "the cycles deposit an excess of the co-reactant's metal, with solid RhAl favoured; the co-reactant by itself, from the clean face, goes on depositing its own metal"}, "°C": [100, 150, 200, 250, 300, 350, 400], "Rh in a cycle": [0, 0, 0, 0, 0, 0.06, 0.1], "Al in a cycle": [0, 0, 0, 0.042, 0.52, 4.4, 28], "Rh from the precursor alone, with no sink for its carbon": [0, 0, 0, 0, 0, 0.0064, 0.0066], "Rh from the precursor alone, if its residues can form solids, and its carbon graphite, with no barrier": [0.016, 0.027, 1.5, 25, 250, 1800, 8900], "atoms from Al(CH3)3 alone, in one dose after a long exposure of the clean face": [0, 0, 0, 0.036, 0.51, 4.5, 29], "C left in broken ligands by its first dose": [16, 15, 12, 12, 11, 11, 12], "at_300_°C_where_the_cycles_give_no_growth": {"left_on_each_nm2": {"Al*": 16, "Al(CH3)*": 8.9, "CHC*": 3.5, "C2*": 2.1}, "most_limiting_step": "C2H2* → C2H2(g), in the dose and purge of Al(CH3)3. Its barrier on the bare face is 3.15 eV. Made ten times faster both ways, it raises the growth a few cycles later from 0.00034 to 0.16, the most of 25 tried that pile up no residue. Over the last 20 of 200 more cycles the mean growth is 0.16 with that haste, and 0.00034 without."}}, "optB88-vdW": {"outcomes": {"50 to 275 °C": "no growth of Rh, with solid C favoured", "300 to 325 °C": "no growth of Rh, with solid C favoured; the co-reactant by itself, from the clean face, goes on depositing its own metal", "350 to 475 °C": "the cycles deposit an excess of the co-reactant's metal, with solid C favoured; the co-reactant by itself, from the clean face, goes on depositing its own metal", "500 to 650 °C": "unlimited growth, off the film's composition, with solid C favoured; the co-reactant by itself, from the clean face, goes on depositing its own metal"}, "°C": [100, 150, 200, 250, 300, 350, 400], "Rh in a cycle": [0, 0, 0, 0, 0.01, 0.048, 0.082], "Al in a cycle": [0, 0, 0, 0.021, 0.22, 1.5, 8.5], "Rh from the precursor alone, with no sink for its carbon": [0, 0, 0, 0.0062, 0.011, 0.013, 0.017], "Rh from the precursor alone, if its residues can form solids, and its carbon graphite, with no barrier": [0.0087, 0.78, 13, 170, 1400, 8500, 39000], "atoms from Al(CH3)3 alone, in one dose after a long exposure of the clean face": [0, 0, 0, 0.017, 0.2, 1.5, 8.7], "C left in broken ligands by its first dose": [15, 13, 12, 11, 11, 11, 11], "at_325_°C_where_the_cycles_give_no_growth": {"left_on_each_nm2": {"Al*": 16, "Al(CH3)*": 8.5, "C2*": 4.5, "CHC*": 0.75}, "most_limiting_step": "C2H2* → C2H2(g), in the dose and purge of Al(CH3)3. Its barrier on the bare face is 2.71 eV. Made ten times faster both ways, it raises the growth a few cycles later from 0.025 to 0.82, the most of 22 tried that pile up no residue. Over the last 20 of 200 more cycles the mean growth is 0.82 with that haste, and 0.025 without."}}, "RPBE": {"outcomes": {"50 to 200 °C": "no growth of Rh, with solid C favoured", "225 to 350 °C": "no growth of Rh, with solid RhAl favoured", "375 to 425 °C": "no growth of Rh, with solid RhAl favoured; the co-reactant by itself, from the clean face, goes on depositing its own metal", "450 to 650 °C": "the cycles deposit an excess of the co-reactant's metal, with solid RhAl favoured; the co-reactant by itself, from the clean face, goes on depositing its own metal"}, "°C": [100, 150, 200, 250, 300, 350, 400], "Rh in a cycle": [0, 0, 0, 0, 0, 0, 0], "Al in a cycle": [0, 0, 0, 0, 0.01, 0.077, 0.33], "Rh from the precursor alone, with no sink for its carbon": [0, 0, 0, 0, 0, 0, 0], "Rh from the precursor alone, if its residues can form solids, and its carbon graphite, with no barrier": [0, 0, 0, 0, 0, 0, 0], "atoms from Al(CH3)3 alone, in one dose after a long exposure of the clean face": [0, 0, 0, 0, 0.0097, 0.062, 0.33], "C left in broken ligands by its first dose": [0, 0, 0, 0, 0, 0, 0], "at_400_°C_where_the_cycles_give_no_growth": {"left_on_each_nm2": {"Al*": 16, "Al(CH3)*": 7.0, "C*": 3.6, "C2*": 0.55}}}, "rev-vdW-DF2, if every adsorbate crowds every other": {"50 to 250 °C": "no growth of Rh, with solid C favoured", "275 to 650 °C": "no growth of Rh, with solid RhAl favoured"}}, "one_simulated_cycle": {"about": "Cycle 4 of rev-vdW-DF2's simulation at 400 °C, on each nm². Only the largest amounts are given.", "doses": [{"dose": "Rh(C2H4)2(acac)", "gases_given_off_less_taken_up": {"H2(g)": 0.12, "C2H2(g)": 0.027, "C2H4(g)": 0.021, "CO(g)": 0.019, "Rh(C2H4)2(acac)(g)": -0.011}, "left_after_its_purge": {"Al*": 16, "Al(CH3)*": 8.0, "C2*": 5.1, "C*": 0.9, "CHC*": 0.058}}, {"dose": "Al(CH3)3", "gases_given_off_less_taken_up": {"H2(g)": 95, "C2H2(g)": 47, "Al(CH3)3(g)": -32, "CH4(g)": 0.063}, "left_after_its_purge": {"Al*": 16, "Al(CH3)*": 8.0, "C2*": 5.0, "C*": 0.89, "CHC*": 0.14, "CH*": 0.056}}]}, "simulated_window_up_to_400_°C": {"rev-vdW-DF2": "none", "r²SCAN+rVV10": "none", "optB88-vdW": "none", "RPBE": "none", "agreement": "No functional has one.", "rev-vdW-DF2, if every adsorbate crowds every other": "none"}}